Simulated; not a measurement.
{"formula": "HfZr14Ta", "space_group": "Amm2", "property": "relaxed structure and formation energy", "method": {"name": "r²SCAN", "program": "dft", "known_error": "On alloys and other crystals with few anions or none in our tests, it missed measured formation enthalpies by 0.05 eV per atom and volumes by 1.5% on average. Its competing phases and elements may have used any of our builds. Put on one zero, their energies agreed within 0.13 meV per atom in nine of ten, but about one magnetic run in fifty ended in another state."}, "notes": ["A learned potential took the relaxation's first steps, and DFT finished it. No distortion of lower symmetry was looked for, except any that an order of spins or orbitals brings, so the crystal may be unstable against one.", "The values with spin–orbit coupling rest on a further run, with no atom moved. All the others leave it out.", "The hull is built from a list of measured and predicted phases of these elements, in the same method. Most of those were relaxed by a learned potential and then loosely by DFT, which in a few left the potential's cell as it was.", "In our tests the cohesive energies of 22 transition metals missed by 0.4 eV per atom on average, and a compound carries its elements' errors in proportion.", "The states at the Fermi level are averaged over about 0.1 eV.", "A label such as Zr1 counts that element's sites, in the structure's order.", "The formation energy is relative to hcp Hf, ω-Zr (lower in r²SCAN than its usual form) and bcc Ta.", "Our list of phases has no other structure of this formula, so none was compared."], "structure": {"cell": {"a": 9.633, "b": 7.942, "c": 9.613}, "sites": [["Hf", "2a", 0, 0, 0], ["Zr", "2b", 0.5, 0, 0.0072], ["Zr", "2b", 0.5, 0, 0.5669], ["Zr", "4c", 0.2289, 0, 0.2304], ["Zr", "4c", 0.2666, 0, 0.7807], ["Zr", "4d", 0, 0.2124, 0.7292], ["Zr", "4e", 0.5, 0.2083, 0.2814], ["Zr", "8f", 0.2424, 0.2152, 0.5043], ["Ta", "2a", 0, 0, 0.443]], "relaxed_in": "r²SCAN", "before_relaxation": {"source": "a calculated one from the Alexandria database", "space_group": "Amm2", "cell": {"a": 9.613, "b": 7.906, "c": 9.647}, "sites": [["Hf", "2a", 0, 0, 0], ["Zr", "2b", 0.5, 0, 0.0172], ["Zr", "2b", 0.5, 0, 0.5682], ["Zr", "4c", 0.232, 0, 0.2375], ["Zr", "4c", 0.2632, 0, 0.7825], ["Zr", "4d", 0, 0.2179, 0.7322], ["Zr", "4e", 0.5, 0.2138, 0.2883], ["Zr", "8f", 0.2425, 0.2192, 0.5089], ["Ta", "2a", 0, 0, 0.451]]}}, "values": {"formation_energy_eV_per_atom": 0.083, "energy_above_hull_meV_per_atom": 90, "cohesive_energy_eV_per_atom": 5.79, "band_gap_eV": 0.0, "states_at_fermi_level_per_eV_per_atom": 1.09, "unenhanced_sommerfeld_coefficient_mJ_per_K2_per_mol_of_atoms": 2.58, "density_g_per_cm3": 7.39, "volume_Å3_per_atom": 22.98, "magnetic_order": "none", "formation_energy_with_spin_orbit_eV_per_atom": 0.083, "band_gap_with_spin_orbit_eV": 0.0, "states_at_fermi_level_with_spin_orbit_per_eV_per_atom": 1.1, "dimensions_of_bonding": 3, "is_polar": true, "nearest_neighbours_Å": {"Zr–Ta": 2.95, "Zr–Zr": 3.05, "Hf–Zr": 3.1}, "neighbours": {"Hf": "12 Zr at 3.10 to 3.32 Å [cuboctahedron]", "Zr1": "12 Zr at 3.11 to 3.38 Å [distorted cuboctahedron]", "Zr2": "10 Zr at 3.05 to 3.20 Å", "Zr3": "1 Ta at 3.01 Å, 1 Hf at 3.12 Å and 9 Zr at 3.13 to 3.38 Å", "Zr4": "10 Zr at 3.05 to 3.23 Å and 1 Hf at 3.32 Å", "Zr5": "2 Ta at 3.07 and 3.23 Å, 2 Hf at 3.10 and 3.17 Å and 9 Zr at 3.11 to 3.57 Å", "Zr6": "13 Zr at 3.10 to 3.69 Å", "Zr7": "1 Ta at 2.95 Å, 11 Zr at 3.07 to 3.69 Å and 1 Hf at 3.25 Å", "Ta": "10 Zr at 2.95 to 3.23 Å"}, "lowest_mixture_of_other_formulas": [{"formula": "Zr", "share_of_atoms": 0.75}, {"formula": "HfZr2", "space_group": "P6/mmm", "share_of_atoms": 0.188, "formation_energy_eV_per_atom": -0.03, "structure_is_from": "OQMD"}, {"formula": "Ta", "space_group": "P-42_1m", "share_of_atoms": 0.062, "formation_energy_eV_per_atom": -0.01, "lies_below_the_elements_reference": true, "structure_is_from": "the Materials Project"}], "energy_above_that_mixture_meV_per_atom": 90}, "notes_on_the_results": {"notes": ["No lower state came from starting with parallel or opposed spins."]}, "run_times": {"relaxation_and_ground_state": ["The learned potential PET-MAD, first guess at the structure, which DFT may not use (16 atoms): 16 s on 4 vCPUs (Intel Xeon).", "r²SCAN single point, 2 runs (16 atoms): 23 s (96 k-points, light settings) and 32 s (32 k-points, spin-polarised) on 4 vCPUs (AMD EPYC).", "r²SCAN single point, 22 runs (16 atoms): from 14 s to 41 s (both of those: 96 k-points, spin-polarised, light settings) on 16 vCPUs, summing to 7.0 min.", "r²SCAN relaxation (16 atoms, 108 k-points, 10 steps): 55 s on 16 vCPUs (AMD EPYC).", "r²SCAN single point with band energies (16 atoms, 144 k-points, bands at 147 k-points): 35 s on 16 vCPUs (AMD EPYC).", "r²SCAN single point with density of states (16 atoms, 63 k-points, 504-point k-mesh for the density of states): 22 s on 16 vCPUs (AMD EPYC).", "r²SCAN+SOC single point with density of states (16 atoms, 63 k-points, 504-point k-mesh for the density of states): 76 s on 16 vCPUs (AMD EPYC).", "Together these used 2.8 vCPU-hours."]}}